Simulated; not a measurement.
{"material": "amorphous SiO₂/largely crystalline HfO₂ with an oxide layer of 75% Pm and 25% Eu", "family": "dipole layers between amorphous silica and largely crystalline hafnia", "design": {"dopant": "Eu", "codopant": "Pm", "share": 75}, "added_cations_1e14_per_cm2": {"Eu": 1.81, "Pm": 5.44}, "method": "Learned potentials made this structure. NEP89 quenched the two films, and PET-MAD relaxed them, and then, with every mass set to 25 u, melted the middle of the stack at 5000 K, held it at 3200 K for 4.5 ps, cooled it to 1400 K in 9 ps and then to 100 K, and relaxed it. r²SCAN in VASP at 420 eV (PAW, Γ point, dipole correction) then relaxed it for up to 12 steps, towards 0.12 eV/Å. Atoms tagged 0 stayed where the potentials put them, and those tagged 2 moved as one body. A threshold shift is the vacuum step of a blank, which is the same stack with a layer of HfO₂, less this stack's. The learned potential is poor for open 4f shells, so it melted Y in place of Eu, and only the DFT relaxation tells the two apart. There Eu is trivalent, with its 4f electrons held in the core, so their levels are left out of the gap. The learned potential is poor for open 4f shells, so it melted La in place of Pm, and only the DFT relaxation tells the two apart. There Pm is trivalent, with its 4f electrons held in the core, so their levels are left out of the gap. Our DFT code has no PAW file of Eu, Gd or Yb with 4f in the core, so VASP calculated these cells. The undoped ones are our DFT code's.", "check_against_measurements": "This method missed its check: for six elements, differences between mean shifts were 0.32 V off, where 0.25 was allowed and predicting no change gives 0.44. That supports a large change's direction, and not its size. The other quantities are unchecked. No measured shift was compared for Eu. No measured shift was compared for Pm.", "limits": "There is no silicon channel, gate metal or fixed charge, and the layer was put at the interface by hand. The potentials have no explicit long-range electrostatics. PET-MAD's energies favour large dipoles more than r²SCAN's do, so it probably exaggerates differences between layers. The slab's free faces can set its gap. The melt's height is fixed by an assumed volume for each oxide, which the added thickness mostly repeats.", "note": "This is one small glass. Its step scatters from glass to glass by 0.6 to 1.2 V, depending on the layer, so only the mean of many is a prediction. A state's shares are of its weight inside VASP's PAW spheres, and another division would give other shares.", "caution": "Some of these results are doubtful; see the notes after them.", "zero_of_the_shifts": "The blank only adds HfO₂ to HfO₂, which should shift nothing, yet its vacuum step lies 0.26 ± 0.05 V from that of the stack with no layer, for an unknown cause. So the zero of these shifts is unsure by about that much, and those from the blank were mostly more negative than the measured ones.", "threshold_shift_of_all_cells_V": {"mean": -0.5, "standard_error": 0.063, "cells": 128, "mean_from_the_stack_with_no_layer": -0.236}, "r2SCAN": {"vacuum_step_hafnia_less_silica_eV": -1.635, "slab_gap_eV": 3.658, "highest_filled_state_shares": {"O": 0.9, "Si": 0.0, "Hf": 0.09, "Eu": 0.0, "Pm": 0.01}, "lowest_empty_state_shares": {"O": 0.15, "Si": 0.0, "Hf": 0.85, "Eu": 0.0, "Pm": 0.0}, "threshold_shift_V": -0.271, "largest_force_left_eV_per_angstrom": 0.301, "dopants": {"Eu": {"effective_coordination_number": 5.29, "oxygen_bond_angstrom": 2.3, "share_of_its_oxygens_on_Si": 0.58, "share_of_its_oxygens_on_Hf": 0.5}, "Pm": {"effective_coordination_number": 5.3, "oxygen_bond_angstrom": 2.355, "share_of_its_oxygens_on_Si": 0.58, "share_of_its_oxygens_on_Hf": 0.42}}, "Si_O_Si_bridges": 40, "oxygens_on_one_Si": 16, "O_O_bonds": 0}, "structure_from_the_learned_potentials": {"cell_angstrom": [10.5, 10.5, 30.0], "elements": "O O O O O Si O Si O O O O Si O Si O Si O Si O O O O Si O Si Si Si O Si O O O Si O Si Si O Si Si O O Si O O Si O Si O O O O O O O Si Si O O O O Si O O O O O O Si O O Si O Hf O O O O Hf Hf O O Hf O O Hf O O Hf O Hf O O O O O Hf O Hf O O O O O O O Hf O O O Hf Hf Hf O O Hf O Hf Hf O O O Hf Hf Hf O O O O O O Hf Hf Hf O O Hf O O O O O O Hf O O O O O Eu O Pm Pm Pm Pm Pm O Eu Pm O O O O O", "tags": "00010111010101100110000000010110111000000010110111001100010111111011110112222121121122112121222212112222122121122112121222111122211211121111121211111111111111111111", "positions_angstrom": [[1.98, 3.914, 8.249], [7.871, 2.614, 8.367], [5.545, 5.747, 6.871], [5.449, 8.674, 10.914], [4.013, 0.08, 6.291], [1.137, 1.329, 12.406], [3.701, 6.11, 9.965], [10.45, 4.938, 16.547], [9.98, 6.447, 5.489], [0.338, 6.092, 15.498], [4.756, 4.007, 8.639], [8.724, 9.002, 14.671], [0.583, 4.335, 8.979], [7.777, 9.192, 10.012], [7.565, 9.17, 13.51], [0.914, 9.46, 9.229], [7.845, 2.907, 6.752], [2.836, 3.825, 10.705], [2.12, 10.417, 9.807], [8.814, 4.104, 6.231], [8.344, 1.584, 5.917], [6.611, 7.559, 8.548], [1.002, 4.284, 5.835], [5.262, 9.753, 6.907], [1.362, 9.98, 6.715], [8.335, 0.04, 6.439], [10.143, 5.045, 6.33], [8.636, 1.316, 12.516], [5.351, 8.254, 6.284], [5.194, 4.023, 12.915], [1.109, 2.971, 12.48], [2.798, 0.661, 8.543], [9.43, 5.568, 12.523], [8.751, 8.188, 10.923], [1.957, 5.608, 12.578], [9.176, 7.733, 6.128], [5.084, 4.227, 7.069], [10.095, 8.07, 7.424], [2.203, 3.553, 6.661], [0.196, 9.522, 7.78], [6.27, 3.27, 6.501], [4.989, 9.603, 8.494], [2.3, 4.061, 12.245], [9.394, 0.018, 7.694], [8.445, 1.794, 10.945], [4.188, 4.575, 10.088], [2.123, 1.965, 6.356], [4.156, 9.219, 11.764], [10.336, 8.24, 11.387], [5.299, 4.234, 11.277], [6.756, 10.362, 6.778], [8.835, 9.25, 5.51], [4.37, 0.06, 12.558], [8.001, 8.058, 12.397], [10.26, 2.956, 9.151], [2.582, 0.539, 6.943], [6.294, 7.138, 7.001], [3.014, 9.274, 10.524], [7.734, 7.048, 6.32], [5.558, 5.406, 13.653], [8.411, 4.259, 10.383], [9.315, 5.457, 10.948], [3.24, 2.486, 18.656], [3.451, 7.999, 12.594], [10.152, 0.695, 12.525], [10.331, 5.324, 7.932], [1.705, 0.958, 10.936], [0.421, 5.26, 10.332], [8.72, 2.827, 9.731], [1.889, 0.793, 13.724], [3.7, 4.014, 6.253], [6.201, 8.818, 9.494], [8.606, 2.254, 13.818], [1.803, 7.378, 22.983], [5.3, 0.695, 24.511], [0.052, 1.008, 22.684], [5.299, 3.502, 24.449], [1.617, 4.771, 20.418], [8.803, 2.128, 22.978], [5.315, 1.386, 18.29], [6.819, 10.497, 19.019], [1.8, 0.695, 24.506], [3.367, 3.599, 20.381], [5.543, 0.471, 16.561], [5.304, 8.755, 24.457], [5.304, 7.379, 22.987], [2.508, 2.824, 15.629], [1.749, 10.026, 20.447], [3.553, 10.044, 24.082], [1.864, 7.598, 20.831], [0.054, 10.046, 24.08], [3.987, 0.109, 19.319], [3.552, 1.01, 22.691], [8.803, 5.943, 24.508], [5.298, 5.942, 24.51], [7.056, 8.787, 22.506], [1.776, 0.887, 18.93], [0.052, 6.262, 22.689], [8.825, 1.009, 18.965], [5.338, 8.036, 20.831], [1.801, 5.942, 24.504], [3.552, 6.262, 22.688], [1.799, 3.502, 24.443], [7.052, 6.263, 22.695], [8.618, 0.958, 16.898], [3.546, 3.532, 22.493], [0.05, 4.791, 24.073], [7.19, 2.503, 18.657], [0.052, 8.782, 22.502], [8.994, 4.788, 20.256], [0.07, 3.506, 20.405], [3.548, 4.792, 24.075], [5.301, 2.128, 22.982], [8.755, 2.316, 20.798], [7.236, 7.851, 18.683], [7.054, 10.045, 24.087], [5.286, 2.762, 20.674], [1.801, 2.127, 22.975], [7.147, 8.966, 20.381], [1.806, 8.753, 24.452], [8.801, 3.504, 24.447], [0.047, 3.533, 22.49], [3.322, 3.864, 17.03], [5.176, 6.501, 18.152], [0.018, 8.913, 20.309], [1.968, 0.505, 17.049], [7.05, 3.536, 22.496], [7.052, 1.013, 22.697], [8.804, 8.754, 24.46], [9.13, 5.45, 17.402], [9.92, 3.529, 15.938], [7.05, 4.793, 24.079], [7.137, 3.661, 20.267], [3.508, 8.928, 20.359], [8.701, 7.581, 20.857], [8.807, 0.696, 24.508], [8.61, 6.374, 19.063], [1.81, 2.258, 20.85], [6.648, 5.348, 19.207], [8.824, 10.116, 20.572], [0.083, 2.256, 18.828], [3.561, 8.786, 22.501], [5.151, 3.015, 16.927], [8.804, 7.381, 22.988], [7.577, 0.11, 12.769], [1.277, 4.718, 17.532], [3.977, 5.727, 16.613], [5.894, 2.812, 13.747], [6.174, 8.882, 14.265], [2.094, 7.087, 10.963], [8.651, 6.736, 10.214], [4.13, 1.325, 14.465], [4.582, 7.072, 14.601], [7.567, 2.866, 15.723], [10.221, 7.247, 13.711], [0.502, 1.46, 15.652], [10.439, 10.22, 18.718], [1.895, 6.358, 18.953], [7.203, 9.317, 16.59], [3.589, 3.588, 13.164], [3.663, 7.736, 18.72], [3.856, 5.029, 19.066], [10.414, 7.392, 18.926], [5.857, 7.425, 16.559]]}, "structure_after_r2SCAN": {"cell_angstrom": [10.5, 10.5, 30.0], "elements": "O O O O O Si O Si O O O O Si O Si O Si O Si O O O O Si O Si Si Si O Si O O O Si O Si Si O Si Si O O Si O O Si O Si O O O O O O O Si Si O O O O Si O O O O O O Si O O Si O Hf O O O O Hf Hf O O Hf O O Hf O O Hf O Hf O O O O O Hf O Hf O O O O O O O Hf O O O Hf Hf Hf O O Hf O Hf Hf O O O Hf Hf Hf O O O O O O Hf Hf Hf O O Hf O O O O O O Hf O O O O O Eu O Pm Pm Pm Pm Pm O Eu Pm O O O O O", "tags": "00010111010101100110000000010110111000000010110111001100010111111011110112222121121122112121222212112222122121122112121222111122211211121111121211111111111111111111", "positions_angstrom": [[1.98, 3.914, 8.249], [7.871, 2.614, 8.367], [5.545, 5.747, 6.871], [5.461, 8.772, 10.918], [4.013, 0.08, 6.291], [1.061, 1.369, 12.28], [3.795, 6.133, 9.977], [10.136, 5.141, 16.209], [9.98, 6.447, 5.489], [0.151, 6.427, 15.394], [4.756, 4.007, 8.639], [8.412, 9.062, 14.559], [0.583, 4.335, 8.979], [7.767, 9.252, 9.934], [7.346, 9.21, 13.305], [0.914, 9.46, 9.229], [7.845, 2.907, 6.752], [2.866, 3.846, 10.683], [2.111, 10.423, 9.79], [8.814, 4.104, 6.231], [8.344, 1.584, 5.917], [6.611, 7.559, 8.548], [1.002, 4.284, 5.835], [5.262, 9.753, 6.907], [1.362, 9.98, 6.715], [8.335, 0.04, 6.439], [10.143, 5.045, 6.33], [8.545, 1.348, 12.407], [5.351, 8.254, 6.284], [5.257, 3.872, 12.846], [1.082, 3.016, 12.407], [2.798, 0.661, 8.543], [9.441, 5.714, 12.484], [8.735, 8.26, 10.841], [2.088, 5.62, 12.583], [9.176, 7.733, 6.128], [5.084, 4.227, 7.069], [10.095, 8.07, 7.424], [2.203, 3.553, 6.661], [0.196, 9.522, 7.78], [6.27, 3.27, 6.501], [4.989, 9.603, 8.494], [2.324, 4.069, 12.22], [9.394, 0.018, 7.694], [8.356, 1.849, 10.872], [4.227, 4.582, 10.079], [2.123, 1.965, 6.356], [4.165, 9.328, 11.774], [10.261, 8.405, 11.428], [5.354, 4.209, 11.242], [6.756, 10.362, 6.778], [8.835, 9.25, 5.51], [4.248, 0.228, 12.477], [7.885, 8.067, 12.268], [10.26, 2.956, 9.151], [2.582, 0.539, 6.943], [6.294, 7.138, 7.001], [3.018, 9.32, 10.532], [7.734, 7.048, 6.32], [5.758, 5.121, 13.741], [8.444, 4.329, 10.362], [9.348, 5.535, 10.916], [2.868, 2.771, 18.19], [3.492, 8.065, 12.575], [10.07, 0.752, 12.421], [10.331, 5.324, 7.932], [1.641, 1.02, 10.833], [0.449, 5.268, 10.331], [8.71, 2.884, 9.707], [1.742, 0.806, 13.615], [3.7, 4.014, 6.253], [6.19, 8.842, 9.476], [8.583, 2.298, 13.694], [1.395, 7.727, 22.453], [4.893, 1.044, 23.981], [-0.355, 1.357, 22.155], [4.892, 3.851, 23.919], [1.23, 5.095, 19.868], [8.396, 2.477, 22.448], [4.898, 1.629, 17.853], [6.395, 10.819, 18.583], [1.393, 1.044, 23.976], [2.962, 3.915, 19.873], [5.023, 0.516, 16.228], [4.896, 9.104, 23.927], [4.896, 7.728, 22.458], [2.084, 3.095, 15.193], [1.343, 10.326, 19.937], [3.146, 10.392, 23.553], [1.465, 7.914, 20.3], [-0.353, 10.394, 23.551], [3.578, 0.419, 18.888], [3.144, 1.358, 22.161], [8.395, 6.291, 23.978], [4.89, 6.29, 23.981], [6.649, 9.136, 21.976], [1.347, 1.207, 18.453], [-0.355, 6.61, 22.159], [8.423, 1.31, 18.49], [4.94, 8.321, 20.312], [1.393, 6.29, 23.974], [3.144, 6.611, 22.158], [1.391, 3.851, 23.914], [6.644, 6.612, 22.166], [8.132, 1.179, 16.47], [3.138, 3.88, 21.964], [-0.358, 5.14, 23.543], [6.776, 2.828, 18.147], [-0.356, 9.131, 21.973], [8.585, 5.109, 19.812], [-0.318, 3.854, 19.877], [3.141, 5.141, 23.545], [4.894, 2.476, 22.452], [8.345, 2.642, 20.289], [6.917, 8.213, 18.198], [6.646, 10.394, 23.557], [4.893, 3.063, 20.197], [1.394, 2.476, 22.445], [6.749, 9.287, 19.89], [1.398, 9.102, 23.922], [8.393, 3.852, 23.917], [-0.36, 3.882, 21.96], [2.95, 4.093, 16.561], [4.79, 6.769, 17.743], [-0.381, 9.229, 19.802], [1.567, 0.809, 16.607], [6.643, 3.885, 21.966], [6.645, 1.362, 22.167], [8.396, 9.103, 23.93], [8.816, 5.627, 17.068], [9.579, 3.818, 15.497], [6.643, 5.141, 23.55], [6.746, 3.962, 19.766], [3.095, 9.219, 19.846], [8.296, 7.899, 20.37], [8.4, 1.045, 23.978], [8.221, 6.682, 18.612], [1.391, 2.594, 20.342], [6.274, 5.684, 18.77], [8.421, 10.425, 20.076], [-0.354, 2.556, 18.346], [3.153, 9.134, 21.971], [4.72, 3.11, 16.377], [8.396, 7.73, 22.458], [7.485, 0.146, 12.596], [0.948, 4.793, 17.167], [3.599, 5.978, 16.168], [5.847, 2.552, 13.573], [5.912, 8.918, 13.95], [2.126, 7.109, 10.942], [8.752, 6.815, 10.119], [3.84, 1.447, 14.369], [4.602, 6.93, 14.265], [7.269, 3.093, 15.35], [9.916, 7.51, 13.623], [0.17, 1.817, 15.152], [10.032, 10.538, 18.245], [1.488, 6.703, 18.297], [6.754, 9.552, 16.231], [3.63, 3.562, 13.108], [3.305, 8.067, 18.193], [3.522, 5.316, 18.592], [9.984, 7.722, 18.442], [5.65, 7.496, 16.158]]}, "notes_on_the_results": {"known_limit": "Where our DFT code holds a lanthanide's 4f shell in the core, it uses pslibrary's PAW files with an added f projector. That projector was set by agreement with VASP, so a repeat in VASP isn't wholly independent. "}, "run_times": ["melt and quench of 2 cells with the learned potential PET-MAD, 64 runs (164 atoms): 1,916 to 7,999 s each on 4 vCPUs (AMD EPYC, Intel Xeon).", "r²SCAN relaxation in VASP, 128 runs (164 atoms): 861 to 7,116 s each on 16 vCPUs (AMD EPYC, Intel Xeon).", "HSE06 single point in VASP, 4 runs (164 atoms): 1,146 to 2,007 s each on 16 vCPUs (AMD EPYC)."]}